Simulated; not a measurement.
{"formula": "Ca3Mn2Si4O14", "space_group": "C2/c", "property": "effective masses", "method": {"name": "r²SCAN+U without spin–orbit coupling or phonons, as the bare bands' conductivity masses, averaged over each edge's carriers at 300 K", "program": "The DFT code and BoltzTraP2 26.3.1"}, "notes": ["A carrier's mass is the harmonic mean over directions.", "The distance to the next band is the least at one k-point, among the states within 0.1 eV of the edge.", "A density-of-states mass is that of one band with both spins which would hold as many carriers.", "The moments are held in their order, which a real crystal may have lost at 300 K. Another order, even of nearly the same energy, can halve or double a heavy mass.", "Values are capped at 50 mₑ. A heavier mass is only rough, and the interpolation's noise can make it far too light.", "These masses can depend strongly on the U, and with the same U two codes differed by a quarter in one of our tests. Real carriers in such a crystal may hop as small polarons, which are left out.", "Coordinates of k are in the reciprocal axes of the conventional cell.", "The remaining notes are on the crystal's structure and ground state.", "The measured crystal that matches it was made under high pressure, and may be only metastable at normal pressure.", "In our tests on oxides, the gap in r²SCAN with a U missed measured ones by 0.5 eV on average, and was about as often too wide as too narrow.", "r²SCAN+U can choose the wrong magnetic order, or give one to a crystal that really has none."], "caution": "Some of these results are doubtful; see the notes after them.", "structure": {"cell": {"a": 16.909, "b": 7.645, "c": 10.04, "beta": 123.01}, "sites": [["Ca", "4e", 0, 0.342, 0.25], ["Ca", "8f", 0.1971, 0.0331, 0.459], ["Mn", "4a", 0, 0, 0], ["Mn", "4e", 0, 0.7859, 0.25], ["Si", "8f", 0.1265, 0.3414, 0.6452], ["Si", "8f", 0.1774, 0.2878, 0.1577], ["O", "8f", 0.0519, 0.4045, 0.6873], ["O", "8f", 0.0659, 0.0385, 0.7177], ["O", "8f", 0.0873, 0.2088, 0.4974], ["O", "8f", 0.1028, 0.1608, 0.0175], ["O", "8f", 0.1666, 0.4903, 0.0924], ["O", "8f", 0.1821, 0.289, 0.321], ["O", "8f", 0.2207, 0.2739, 0.8156]], "relaxed_in": "r²SCAN+U (U = 1.7 eV on Mn)", "starting_structure": "a measured one from the Crystallography Open Database"}, "values": {"electron_mass_mₑ": 12, "electron_masses_by_direction_mₑ": {"along c": 5.0, "along b": 19, "normal to the bc plane": "over 50"}, "electron_density_of_states_mass_mₑ": 6.2, "effective_density_of_conduction_states_at_300_K_per_cm3": 3.8e+20, "conduction_bottom_at": "zone-boundary point k = (1, 0, 0)", "distance_to_the_next_conduction_band_of_its_spin_eV": 0.0, "distance_to_the_conduction_bottom_of_the_other_spin_eV": 1.45, "hole_mass_mₑ": 21, "hole_masses_by_direction_mₑ": {"along b": 8.4, "along c": 42, "normal to the bc plane": "over 50"}, "hole_density_of_states_mass_mₑ": 11, "effective_density_of_valence_states_at_300_K_per_cm3": 8.6e+20, "valence_top_at": "Γ", "distance_to_the_next_valence_band_of_its_spin_eV": 0.0, "distance_to_the_valence_top_of_the_other_spin_eV": 0.67}, "ground_state": {"method": "r²SCAN+U", "program": "dft", "energy_above_hull_meV_per_atom": 7, "magnetic_order": "ferromagnetic", "kind_of_order_is_decided_in_this_method": false}, "notes_on_the_results": {"notes": ["Electrons, whose edge lies at the zone-boundary point k = (1, 0, 0): 4.99 mₑ along c, 18.6 along b and 440 normal to the bc plane, with a harmonic mean of 11.7. Their density-of-states mass, that of one band with both spins which would hold as many carriers as all their valleys do, is 6.15 mₑ. At the edge's own wavevector, the next band of its spin lies 0.27 eV higher. Among the states within 0.1 eV of the edge, that vertical distance falls to zero. The other spin's edge lies about 1.45 eV higher.", "Holes, whose edge lies at Γ: 8.43 mₑ along b, 41.6 along c and 410 normal to the bc plane, with a harmonic mean of 20.7. Their density-of-states mass, that of one band with both spins which would hold as many carriers as all their valleys do, is 10.6 mₑ. At the edge's own wavevector, the next band of its spin lies 0.02 eV lower. Among the states within 0.1 eV of the edge, that vertical distance falls to zero. The other spin's edge lies about 0.67 eV lower.", "The gap of these bands, 2.24 eV, is well under HSE06's, 3.78, but HSE06 can overstate the gaps of such compounds, so either may be the nearer.", "The remaining notes are on the crystal's structure and ground state.", "The magnetic order is undecided, since the lowest states are too close to rank with confidence."], "on_the_method": {"known_error": "We have no test on magnets or on bands as narrow as its electrons' and holes', whose masses depend strongly on the functional and the U, and whose real carriers often hop as small polarons."}}, "run_times": {"this_property": ["r²SCAN+U single point with band energies, 7 runs (46 atoms, 128 k-points, spin-polarised): from 72 s (bands at 32 k-points) to 3.9 min (bands at 186 k-points) on 16 vCPUs (AMD EPYC), summing to 21 min.", "BoltzTraP2, band interpolation and Boltzmann transport (46 atoms, 10 bands, 395 irreducible k-points): 4 s on 4 vCPUs (AMD EPYC).", "Together these used 5.5 vCPU-hours."]}}